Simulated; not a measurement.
{"formula": "C14H20N2O3", "space_group": "C2", "property": "orbital make-up of the electronic states", "method": {"name": "r²SCAN+rVV10, with Löwdin's projections of the states", "program": "our DFT code", "known_error": "In our tests on 61 crystals, our DFT code and VASP agreed within 0.05 eV on a centre and 1 point on a share nine times in ten, but another choice of orbitals often changes a share by 10 to 60% of itself, and typically moves a centre by 0.1 eV, or by 0.3 for an early metal's d and 0.7 for a metal's p."}, "notes": ["Our DFT code projects the states on free atoms' orbitals, made orthogonal by Löwdin's method, and our own script averages over energy, so counts and shares are approximate.", "A shell's centre is the mean energy of the middle 80% of its filled states, over all its element's atoms, and its marks are the means around their 10% and 90% points. Its count includes its share of the bonds, so a formally empty shell has one too.", "Energies are from the valence-band top, and states are counted down to −12 eV. A shell may have gaps between its marks, so its centre is a mean and needn't be a level. Weight in a distant band can pull a mark far out, and the centre too.", "The shares of the highest filled and the lowest empty state are means over any states that are degenerate with them. Those within 0.3 eV can differ, since a flatter band nearby can outweigh that state.", "The rest of the states lies in shells that aren't named, such as most elements' outer s, or in no orbital, as between the atoms.", "The remaining notes are on the crystal's structure and ground state.", "In a crystal of molecules, the gap in r²SCAN+rVV10 was typically 35 to 45% narrower than by G₀W₀ in our tests."], "caution": "Some of these results are doubtful; see the notes after them.", "structure": {"cell": {"a": 14.151, "b": 5.055, "c": 18.111, "beta": 105.34}, "sites": [["C", "4c", 0.0743, 0, 0.1235], ["C", "4c", 0.089, 0.428, 0.7129], ["C", "4c", 0.0951, 0.4377, 0.7906], ["C", "4c", 0.089, 0.9405, 0.2648], ["C", "4c", 0.1071, 0.8824, 0.4075], ["C", "4c", 0.1227, 0.8452, 0.1962], ["C", "4c", 0.1213, 0.9455, 0.0597], ["C", "4c", 0.1334, 0.78, 0.3364], ["C", "4c", 0.1347, 0.6216, 0.6795], ["C", "4c", 0.1338, 0.7903, 0.5505], ["C", "4c", 0.146, 0.6409, 0.8357], ["C", "4c", 0.1413, 0.6899, 0.4737], ["C", "4c", 0.1871, 0.8241, 0.7249], ["C", "4c", 0.192, 0.8326, 0.8025], ["H", "4c", -0.0034, 0.9469, 0.1035], ["H", "4c", 0.009, 0.9296, 0.2518], ["H", "4c", 0.0279, 0.913, 0.3958], ["H", "4c", 0.0501, 0.2684, 0.6776], ["H", "4c", 0.0613, 0.284, 0.8163], ["H", "4c", 0.0775, 0.2126, 0.1354], ["H", "4c", 0.1023, 0.5012, 0.4607], ["H", "4c", 0.1091, 0.1496, 0.2753], ["H", "4c", 0.1092, 0.5739, 0.3261], ["H", "4c", 0.1057, 0.6346, 0.1864], ["H", "4c", 0.1235, 0.4059, 0.581], ["H", "4c", 0.1412, 0.0759, 0.4234], ["H", "4c", 0.1271, 0.3492, 0.0375], ["H", "4c", 0.1497, 0.65, 0.8962], ["H", "4c", 0.2024, 0.8648, 0.2087], ["H", "4c", 0.2133, 0.7777, 0.3477], ["H", "4c", 0.219, 0.6437, 0.4803], ["H", "4c", 0.2234, 0.9728, 0.6995], ["H", "4c", 0.2322, 0.9913, 0.8373], ["H", "4c", 0.2461, 0.1828, 0.9734], ["O", "4c", 0.1344, 0.0277, 0.5662], ["O", "4c", 0.1403, 0.7174, 0.0414], ["O", "4c", 0.1756, 0.1328, 0.9599], ["N", "4c", 0.1298, 0.5949, 0.6011], ["N", "4c", 0.1423, 0.16, 0.0245]], "relaxed_in": "r²SCAN+rVV10", "starting_structure": "a measured one from the Crystallography Open Database"}, "values": {"filled_shells": {"C 2p": {"electrons_per_atom": 2.8, "centre_eV": -4.69, "lower_mark_eV": -8.9, "upper_mark_eV": -1.5}, "H 1s": {"electrons_per_atom": 0.7, "centre_eV": -5.36, "lower_mark_eV": -9.8, "upper_mark_eV": -2.4}, "O 2p": {"electrons_per_atom": 4.6, "centre_eV": -3.68, "lower_mark_eV": -8.1, "upper_mark_eV": -0.9}, "N 2p": {"electrons_per_atom": 3.6, "centre_eV": -6.01, "lower_mark_eV": -10.4, "upper_mark_eV": -0.7}}, "shares_within_0.3_eV_of_the_valence_band_top_percent": {"C 2p": 65, "N 2p": 22, "O 2p": 11, "H 1s": 1, "the rest": 1}, "shares_within_0.3_eV_of_the_conduction_band_bottom_percent": {"C 2p": 80, "O 2p": 8, "H 1s": 4, "N 2p": 1, "the rest": 6}, "shares_of_the_highest_filled_state_percent": {"C 2p": 64, "N 2p": 23, "O 2p": 11, "H 1s": 1, "the rest": 1}, "shares_of_the_lowest_empty_state_percent": {"C 2p": 80, "O 2p": 9, "H 1s": 4, "N 2p": 1, "the rest": 6}}, "ground_state": {"method": "r²SCAN+rVV10", "program": "our DFT code", "energy_above_hull_meV_per_atom": 154, "magnetic_order": "none"}, "notes_on_the_results": {"notes": ["What a shell has below the lowest energy that is counted, as in the 2s bands of N, O and F, is left out, so its count can be short. That limit may run through a band here, so the marks and centres of N 2p may depend on it.", "The remaining notes are on the crystal's structure and ground state.", "Its volume ends 8% smaller than in the measured structure from which it began. The calculation leaves out thermal and zero-point expansion."]}, "run_times": {"this_property": ["Our DFT code, r²SCAN+rVV10 single point with density of states (78 atoms, 6×6×6 k-mesh, 12×12×12 k-mesh for the density of states): 24 min on 16 vCPUs (Intel Xeon)."]}}